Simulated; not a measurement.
{"formula": "FeVF6", "space_group": "R-3", "property": "band gap", "method": {"name": "HSE06, without phonons or spin–orbit coupling", "program": "dft", "known_error": "In our tests on 44 magnetic insulators of 3d metals, HSE06 missed the measured gap, mostly an edge of absorption, by 0.7 eV on average, and was usually too wide."}, "notes": ["The least direct gap is taken within one spin.", "Excitations within a partly filled d shell can absorb light far below this gap.", "Coordinates of k are in the reciprocal axes of the conventional cell.", "The remaining notes are on the crystal's structure and ground state.", "r²SCAN+U can choose the wrong magnetic order, or give one to a crystal that really has none.", "With a U, an order of the d orbitals can distort a crystal far more than it really does."], "values": {"band_gap_eV": 2.52, "gap_type": "indirect", "valence_top_at": "zone-boundary point k = (0.5, 0, 0.5)", "conduction_bottom_at": "Γ", "least_direct_gap_eV": 2.68, "least_direct_gap_at": "zone-boundary point k = (0, 0.5, 1)", "sizes_of_the_largest_moments_within_atomic_spheres_μB": {"Fe": 4.14, "V": 1.51}}, "structure": {"cell": {"a": 5.074, "c": 13.466}, "sites": [["Fe", "3a", 0, 0, 0], ["V", "3b", 0, 0, 0.5], ["F", "18f", 0.0014, 0.3843, 0.25]], "relaxed_in": "r²SCAN+U (U = 2.5 eV on Fe and 1 eV on V)", "starting_structure": "a calculated one from the Open Quantum Materials Database"}, "ground_state": {"method": "r²SCAN+U", "program": "dft", "energy_above_hull_meV_per_atom": 1, "band_gap_eV": 1.19, "magnetic_order": "ferrimagnetic"}, "notes_on_the_results": {"notes": ["Both edges belong to the minority spin.", "The remaining notes are on the crystal's structure and ground state.", "The crystal's relaxation began in space group Fm-3m with 8 atoms in the primitive cell, and didn't keep that symmetry."]}, "run_times": {"this_property": ["HSE06 single point (8 atoms, 4×4×4 k-mesh, spin-polarised): 19 s on 16 vCPUs (AMD EPYC)."]}}